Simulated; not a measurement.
{"formula": "SrNiIrP2", "space_group": "I-4m2", "property": "orbital make-up of the electronic states", "method": {"name": "r²SCAN, with Löwdin's projections of the states", "program": "our DFT code", "known_error": "In our tests on 61 crystals, our DFT code and VASP agreed within 0.05 eV on a centre and 1 point on a share nine times in ten, but another choice of orbitals often changes a share by 10 to 60% of itself, and typically moves a centre by 0.1 eV, or by 0.3 for an early metal's d and 0.7 for a metal's p."}, "notes": ["Our DFT code projects the states on free atoms' orbitals, made orthogonal by Löwdin's method, and our own script averages over energy, so counts and shares are approximate.", "A shell's centre is the mean energy of the middle 80% of its filled states, over all its element's atoms, and its marks are the means around their 10% and 90% points. Its count includes its share of the bonds, so a formally empty shell has one too.", "Energies are from the Fermi level, and states are counted down to −12 eV, or −17 for P 3p. A shell may have gaps between its marks, so its centre is a mean and needn't be a level. Weight in a distant band can pull a mark far out, and the centre too.", "Densities of states are of both spins, and are converged to about 5%, except beside narrow peaks and in dips. Those at the Fermi level are averaged over about 0.1 eV, so beside a steep edge they take in its tail.", "The rest of the states lies in shells that aren't named, such as most elements' outer s, or in no orbital, as between the atoms. Most metals' empty p shells aren't projected on, so their neighbours' counts and shares take in part of that weight.", "The empty d shell of Sr is projected on for the shares, and not for the counts.", "The d shell of Sr is wide enough to take in part of the neighbours' states, so its weight at the Fermi level can be too high.", "These states are calculated without spin–orbit coupling, which would split Ir 5d."], "values": {"filled_shells": {"Ni 3d": {"electrons_per_atom": 8.9, "centre_eV": -2.53, "lower_mark_eV": -4.5, "upper_mark_eV": -1.0}, "Ir 5d": {"electrons_per_atom": 8.0, "centre_eV": -4.17, "lower_mark_eV": -6.6, "upper_mark_eV": -1.4}, "P 3p": {"electrons_per_atom": 3.9, "centre_eV": -4.71, "lower_mark_eV": -6.8, "upper_mark_eV": -1.1}}, "states_at_the_fermi_level_per_eV_per_atom": 0.6, "mean_states_per_eV_per_atom_in_ranges_from_the_fermi_level": {"−1.5 to 0 eV": 0.46, "−0.3 to 0 eV": 0.83, "0 to 0.3 eV": 0.67, "0 to 1.5 eV": 0.52}, "shares_at_the_fermi_level_percent": {"Ni 3d": 28, "P 3p": 27, "Ir 5d": 23, "Sr 4d": 13, "the rest": 10}, "states_at_the_fermi_level_per_eV_per_atom_of_its_element": {"Sr 4d": 0.4, "Ni 3d": 0.82, "Ir 5d": 0.67, "P 3p": 0.4}}, "structure": {"cell": {"a": 3.916, "c": 11.691}, "sites": [["Sr", "2a", 0, 0, 0], ["Ni", "2c", 0, 0.5, 0.25], ["Ir", "2d", 0, 0.5, 0.75], ["P", "4e", 0, 0, 0.3538]], "relaxed_in": "r²SCAN", "starting_structure": "a calculated one from the Alexandria database"}, "ground_state": {"method": "r²SCAN", "program": "our DFT code", "energy_above_hull_meV_per_atom": 101, "magnetic_order": "none"}, "notes_on_the_results": {"notes": ["Within 1.5 eV of the Fermi level the density of states, per eV and atom and averaged over about 0.1 eV, is highest (0.92) at −0.20 eV. It stays above half of that from −0.53 to +0.62 eV. Within 1.5 eV of the Fermi level it is lowest (0.27) at −0.95 eV."]}, "run_times": {"this_property": ["Our DFT code, r²SCAN single point with density of states, 2 runs (5 atoms, 10×10×10 k-mesh, 18×18×18 k-mesh for the density of states): 18 to 19 s each on 16 vCPUs.", "Of these, the runs added for the analysis of the shells (methods run: r²SCAN) used 5.1 vCPU-minutes.", "Of these, the runs added for the analysis of the Fermi level (methods run: r²SCAN) used 4.8 vCPU-minutes.", "A calculation may also rest on runs that weren't added for it."]}}